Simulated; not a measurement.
{"formula": "Ca2In9Sn", "space_group": "P4/mmm", "property": "Mössbauer parameters", "of": {"nucleus": "119Sn"}, "method": {"name": "r²SCAN", "program": "dft", "known_error": "In our tests its isomer shifts missed 27 measured ones by 0.12 mm/s on average, and its splittings were typically a quarter off, and too large for tin(II)."}, "notes": ["The parameters are for atoms at rest. Velocities are for the γ ray of 23.87 keV. The splitting has the sign of eQVzz, for the excited level's tabulated quadrupole moment Q of −132 mb (Stone, IAEA, INDC(NDS)-0833, 2021).", "The isomer shift is against CaSnO₃ or SnO₂, from the density at the nucleus by a straight line that is fitted to the measured shifts of 27 sites. How well it ranks similar crystals hasn't been tested.", "Spin–orbit coupling is left out, which can move the gradients at and beside In and Sn. In our tests it moved some heavy elements' by next to nothing, and Bi's in Bi₂Se₃ by over half.", "The remaining notes are on the crystal's structure and ground state.", "r²SCAN puts grey tin, the reference for Sn, about 0.1 eV per atom too far below white tin, the metal (against the real difference in Mehl et al., arXiv:2010.07168). So a metal's formation energy can be about 0.1 eV too high for each Sn atom, as our fit to measured intermetallics also finds, with a wide scatter. That changes its energy above the hull only where elemental Sn is a competing phase."], "values": {"sites": {"Sn": {"isomer_shift_mm_per_s": 2.94, "quadrupole_splitting_mm_per_s": -0.41, "Vzz_1e21_V_per_m2": 4.94, "asymmetry": 0, "Vzz_axis": "along c"}}}, "structure": {"cell": {"a": 4.71, "c": 14.156}, "sites": [["Ca", "2g", 0, 0, 0.3336], ["In", "1c", 0.5, 0.5, 0], ["In", "2e", 0, 0.5, 0.5], ["In", "2h", 0.5, 0.5, 0.338], ["In", "4i", 0, 0.5, 0.1656], ["Sn", "1a", 0, 0, 0]], "relaxed_in": "r²SCAN", "starting_structure": "a calculated one from the Alexandria database"}, "ground_state": {"method": "r²SCAN", "program": "dft", "energy_above_hull_meV_per_atom": 57, "magnetic_order": "none"}, "notes_on_the_results": {"notes": ["At Sn, a coarser mesh of k-points changes the quadrupole splitting by 0.03 mm/s.", "By Löwdin's projections, Sn's valence shell holds 1.59 s and 2.20 p electrons, of which the p orbital along the axis of Vzz holds 0.69 electrons, and the two across it 0.76 each on average. These counts move charge from anions to cations, so they compare only between sites with like neighbours, and to about 0.03 electron. In our tests an imbalance of under 0.2 electron followed the gradient poorly. In a few test crystals an s electron was worth about +3.6 mm/s of shift, and a p electron −0.4."]}, "run_times": {"this_property": ["r²SCAN single point with electric field gradients (12 atoms, 588 k-points): 12 s on 16 vCPUs (AMD EPYC).", "r²SCAN single point with electric field gradients (12 atoms, 288 k-points): 28 s on 4 vCPUs (AMD EPYC).", "r²SCAN single point (12 atoms, 288 k-points): 38 s on 4 vCPUs (AMD EPYC).", "Together these used 7.6 vCPU-minutes."]}}